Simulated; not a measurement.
{"formula": "YTiO3", "space_group": "Pnma", "property": "relaxed structure and ground state", "method": {"name": "vdW-DF-cx", "program": "VASP 6.6.1", "in_general": "The crystal is relaxed with density functional theory in VASP, a plane-wave PAW code, using vdW-DF-cx, a nonlocal van der Waals functional, with spin. DFT starts from a learned potential's guess (PET-MAD or PET-OMat) where that lies near the starting structure, and from the starting structure too where the guess goes far. A few collinear magnetic orders are tried wherever a moment survives, and the relaxation keeps the starting symmetry unless such an order lowers it. All this is at 0 K, for perfectly ordered crystals, without zero-point energy, spin–orbit coupling or a Hubbard U. VASP gives the energies, forces and stresses, and our own optimiser moves the atoms and the cell, with the stress corrected for the finite cutoff.", "caveats": ["The ground state's runs didn't search the filling of the open d or f shell, so a state of lower energy, perhaps with a gap, may have been missed."]}, "caution": "Some of these results are doubtful; see the notes after them.", "structure": {"cell": {"a": 5.663, "b": 7.592, "c": 5.282}, "sites": [["Y", "4c", 0.0723, 0.25, 0.4789], ["Ti", "4a", 0, 0, 0], ["O", "4c", 0.4552, 0.25, 0.6198], ["O", "8d", 0.1975, 0.557, 0.6891]], "relaxed_in": "vdW-DF-cx", "starting_structure": "a measured one from the Crystallography Open Database", "before_relaxation": {"space_group": "Pnma", "cell": {"a": 5.689, "b": 7.609, "c": 5.335}, "sites": [["Y", "4c", 0.0734, 0.25, 0.4789], ["Ti", "4a", 0, 0, 0], ["O", "4c", 0.4575, 0.25, 0.6209], ["O", "8d", 0.1906, 0.5582, 0.6903]]}}, "values": {"volume_Å3_per_atom": 11.35, "density_g_per_cm3": 5.4, "formation_energy_eV_per_atom": -3.387, "band_gap_eV": 0.0, "magnetic_order": "ferromagnetic", "net_spin_moment_μB_per_formula_unit": 1.0, "largest_atomic_spin_moment_μB": 0.62}, "measured": ["Measured at 293 K: a = 5.689 Å, b = 7.609 Å and c = 5.335 Å (Hester et al., Acta Crystallographica B, 1997; COD 2101923). The relaxed volume is 1.7% smaller. In the measured cell, the relaxed fractional coordinates put every atom within 0.05 Å of its measured place."], "notes_on_the_results": {"notes": ["Relaxed YTiO₃: space group Pnma, 20 atoms in the primitive cell, 11.35 Å³ per atom, 5.40 g/cm³", "Neighbours: Y has 8 O at 2.22 to 2.68 Å [1 more O at 3.23 Å]. Ti has 6 O (2 at 2.02 and 4 at 2.03 Å) [TiO₆ octahedron, angles 87 to 93°]. O1 has 2 Ti at 2.02 Å (140° apart) and 2 Y at 2.22 and 2.29 Å. O2 has 2 Ti at 2.03 Å (145° apart) and 3 Y (1 at 2.30, 1 at 2.49 and 1 at 2.68 Å). The shortest Y–Ti distance is 3.08 Å, Y–Y 3.72 Å and Ti–Ti 3.80 Å.", "Formation energy: −3.387 eV per atom, from hcp Y (space group P6_3/mmc), ω-Ti (space group P6/mmm; vdW-DF-cx puts this form 14 meV per atom lower than hcp Ti) and O₂ molecules.", "Magnetism: undecided, since the lowest states are too close to rank with confidence. One has opposed spins and no net moment, and the results here are for another, which is ferromagnetic, with a net moment of 1.00 μB per formula unit (μ₀M = 0.205 T). The pairs that O bridges at over 140° are Ti–O–Ti at 3.80 Å (140°) and 3.87 Å (145°). The moments within atomic spheres, whose radii are about 0.4 of each atom's shortest bond and so grow with it, are Ti 0.62 μB.", "This is the lowest state found from 19 collinear starts. On the structure relaxed from parallel spins, rougher runs with fewer k-points give the states these energies in meV per Ti, by the share of Ti–Ti pairs that are opposed: parallel, 0; half at 3.80 Å, none at 3.87 Å and none at 5.28 Å, +2.4; none at 3.80 Å, 1/4 at 3.87 Å and half at 5.28 Å, +19.2; none at 3.80 Å, half at 3.87 Å and none at 5.28 Å (0.5 μB on Ti), +26; all at 3.80 Å, all at 3.87 Å and none at 5.28 Å (0.2 μB on Ti), +62. With each relaxed and with the full k-points, the best other state of short period (all at 3.80 Å, none at 3.87 Å and none at 5.28 Å) lies 7.9 meV per Ti higher. An order that turns over less often, as with two layers up and two down, or unevenly, as with one spin in four, lies closer to parallel spins, at +3.1 meV per Ti with the full k-points, but isn't counted as the best other state. The list leaves out further states, from +28 up.", "Band gap (vdW-DF-cx): none, as the valence and conduction bands overlap, by at least 0.35 eV. The density of states at the Fermi level, averaged over about 0.1 eV, is 0.29 per eV per atom. Its spin polarisation is 97%, in favour of the majority spin. It is on the verge of being a half-metal, and isn't counted as one: the minority spin has a gap of 3.89 eV, with the Fermi level within 0.05 eV of its upper edge."]}, "run_times": {"this_calculation": ["VASP, vdW-DF-cx single point, 26 runs: from 73 s (20 atoms, 72 k-points, light settings) to 9.8 h (80 atoms, 16 k-points, spin-polarised, light settings) on 32 vCPUs, summing to 39 h.", "The learned potential PET-OMat, finite-difference Hessian to precondition DFT's relaxation, 6 runs: from 8 s (20 atoms) to 17 s (40 atoms) on 4 vCPUs (AMD EPYC), summing to 79 s.", "VASP, vdW-DF-cx relaxation, with its SCF unconverged (20 atoms, 96 k-points, spin-polarised): 3.8 h on 32 vCPUs (AMD EPYC).", "VASP, check of an input that wasn't run, unfinished, 2 runs: 2 s each on 32 vCPUs.", "VASP, vdW-DF-cx relaxation, 4 runs (20 atoms): from 38 min (96 k-points, 9 steps) to 4.9 h (200 k-points, spin-polarised, 7 steps) on 32 vCPUs (AMD EPYC), summing to 11 h.", "VASP, vdW-DF-cx single point, with its SCF unconverged (40 atoms, 32 k-points, spin-polarised, light settings): 2.3 h on 32 vCPUs (AMD EPYC).", "VASP, vdW-DF-cx relaxation, unfinished, 2 runs (40 atoms, spin-polarised): 5.0 h (50 k-points) and 10 h (48 k-points) on 32 vCPUs (AMD EPYC).", "VASP, vdW-DF-cx single point with band energies (20 atoms, 200 k-points, bands at 460 k-points, spin-polarised): 40 min on 32 vCPUs (Intel Xeon).", "Together these used 2280 vCPU-hours."]}}